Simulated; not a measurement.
{"formula": "Sr3Rh2Pd2Sb4", "space_group": "P-3m1", "property": "electric field gradients and quadrupole couplings", "method": {"name": "r²SCAN+rVV10", "program": "our DFT code", "known_error": "In our tests on 74 crystals, 83 quadrupole couplings of various elements lay typically 10% from the measured ones, and within 25% four times in five, though small ones can be far off."}, "notes": ["The gradients are for atoms at rest. Vzz is the tensor's principal value of largest size. A coupling is the size of eQVzz/h, for the isotope's tabulated quadrupole moment Q (Stone, IAEA, INDC(NDS)-0833, 2021). A site's number counts its element's sites in the structure's order.", "Spin–orbit coupling is left out, which can move the gradients at and beside Sb. In our tests it moved some heavy elements' by next to nothing, and Bi's in Bi₂Se₃ by over half.", "The gradient at Pd is what is left of large parts that cancel. In our repeats of gradients over 0.3 × 10²¹ V/m² that passed our other checks, our DFT code's and VASP's sizes differed by over a quarter at 3 of 36 sites of Pd and 12 of 55 of Pt."], "caution": "Some of these results are doubtful; see the notes after them.", "structure": {"cell": {"a": 4.451, "c": 16.618}, "sites": [["Sr", "1a", 0, 0, 0], ["Sr", "2c", 0, 0, 0.2744], ["Rh", "2d", "1/3", "2/3", 0.4398], ["Pd", "2d", "1/3", "2/3", 0.8588], ["Sb", "2d", "1/3", "2/3", 0.1381], ["Sb", "2d", "1/3", "2/3", 0.5926]], "relaxed_in": "r²SCAN+rVV10", "starting_structure": "a calculated one from the Alexandria database"}, "values": {"sites": {"Sr1": {"Vzz_1e21_V_per_m2": -1.66, "asymmetry": 0.0, "isotope": "87Sr", "quadrupole_coupling_size_MHz": 12.2, "highest_NQR_line_MHz": 2.04}, "Sr2": {"Vzz_1e21_V_per_m2": -1.29, "asymmetry": 0.0, "isotope": "87Sr", "quadrupole_coupling_size_MHz": 9.5, "highest_NQR_line_MHz": 1.58}, "Rh": {"Vzz_1e21_V_per_m2": 1.22, "asymmetry": 0.0}, "Pd": {"Vzz_1e21_V_per_m2": 5.57, "asymmetry": 0.0, "isotope": "105Pd", "quadrupole_coupling_size_MHz": 88.9, "highest_NQR_line_MHz": 26.7}, "Sb1": {"Vzz_1e21_V_per_m2": -11.4, "asymmetry": 0.0, "Vzz_axis": "along c", "isotope": "121Sb", "quadrupole_coupling_size_MHz": 150, "highest_NQR_line_MHz": 45.0}, "Sb2": {"Vzz_1e21_V_per_m2": -4.46, "asymmetry": 0.0, "Vzz_axis": "along c (towards a neighbouring Rh)", "isotope": "121Sb", "quadrupole_coupling_size_MHz": 58.5, "highest_NQR_line_MHz": 17.6}}}, "ground_state": {"method": "r²SCAN+rVV10", "program": "our DFT code", "energy_above_hull_meV_per_atom": 82, "magnetic_order": "none"}, "notes_on_the_results": {"notes": ["At Sb1, a coarser mesh of k-points changes the gradient by 7%.", "By Löwdin's projections, Sb1's p orbital along the axis of Vzz holds 1.40 electrons, and the two across it 1.18 each on average; Sb2's p orbital along the axis of Vzz holds 1.16 electrons, and the two across it 1.12 each on average. These counts move charge from anions to cations, so they compare only between sites with like neighbours, and to about 0.03 electron. In our tests such counts followed large changes of a gradient, but not always those of about 10%.", "At Sr1, Sr2, Rh and Pd, a coarser mesh of k-points may change the gradient by up to a quarter, or by 0.04 × 10²¹ V/m² where it is small."]}, "run_times": {"this_property": ["Our DFT code, r²SCAN+rVV10 single point with electric field gradients, 2 runs (11 atoms): 12 s (363 k-points) and 29 s (784 k-points) on 16 vCPUs.", "Our DFT code, r²SCAN+rVV10 single point (11 atoms, 363 k-points): 24 s on 16 vCPUs (Intel Xeon).", "Together these used 17 vCPU-minutes."]}}